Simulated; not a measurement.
{"material": "amorphous Al₀.₇Si₀.₃O₁.₆₅ on GaN", "family": "amorphous insulators on GaN and silicon carbide", "design": {"channel": "GaN", "host": "Al", "guest": "Si", "share": 0.3, "nitrogen": 0}, "what": "one periodic stack of amorphous Al₀.₇Si₀.₃O₁.₆₅ and GaN(0001), with two interfaces", "formula": "Al34Ga120H18N120O88Si14", "method": "Quenched from the melt with the learned potential PET-MAD, and partly relaxed in r²SCAN with the channel's inner planes held. The barriers use this stack's line-up, HSE06 edges for the channel, and dielectric-dependent PBE0 edges for the vibrating glass. The channel is two mirrored halves, whose backs are capped with hydrogen and face each other across a gap.", "check_against_measurements": {"summary": "Barriers for holes were compared with 18 photoemission values from three groups, mostly of simple oxides on GaN. A change of insulator within one group's values was 0.63 eV off, against 1.03 eV for predicting no change, but among the metal oxides alone it was hardly better than predicting no change. Barriers for electrons failed the same check (1.6 eV off, no better than no change), and oxynitrides, the interface's own dipole and the other properties are unchecked.", "properties": {"barrier for holes": {"bar": "missed, with an error in a change of 0.63 eV, where 0.5 was allowed and predicting no change gives 1.03", "least_change_taken_as_resolved": "0.65 eV"}}, "failed": {"barrier for electrons": "an error in a change of 1.63 eV, against a bar of 0.50 and 1.60 for predicting no change"}}, "known_limit": "Against 12 measured cases on GaN and SiC, ten of this method's conduction edges were within about 0.8 eV, as often high as low. MgO's was about 3 eV too low, and that of an oxide of Al and Ti 1.5 eV too high. So a change in the barrier for electrons between insulators was no better than predicting none.", "caveats": ["By our own rule, a cell is partly crystallised if its cations' strongest Bragg peak is over half a perfect crystal's. Glassy ones have 0.15 to 0.4 of it, and some lie between.", "The hybrid's gaps of these glasses can miss those of real films by about 2 eV either way. Silica's is 9.9 eV against a measured 8.9 (Afanas'ev and Stesmans, 2000), and MgO's barriers on GaN are 2.3 eV for holes and 0.1 for electrons, against a measured 1.2 and 2.8 (Supardan and colleagues, 2019)."], "against_photoemission": "This very pair wasn't compared. In the check's Al₂O₃ on GaN, the insulator's conduction edge over the channel's valence edge is 0.13 eV above the median of 3 series of measurements (whose values span 0.8 eV), and the barrier for holes is within 0.1 eV of the median of 2 series of measurements (whose values span 0.8 eV). This design may miss by another amount.", "quench_ps": 13.8, "partly_crystallised": false, "strongest_bragg_peak_of_the_cations": 0.227, "barriers_ev": {"electrons": 3.352, "holes": 1.355}, "r2scan_gap_at_one_k_point_ev": 1.557, "largest_force_left_ev_angstrom": 0.104, "structure_from_learned_potential": {"lattice_angstrom": [[9.567, 5.524, 0.0], [-9.567, 5.524, 0.0], [0.0, 0.0, 47.395]], "sites_fractional": [["Ga", 0.9991, 0.4993, 0.5898], ["Ga", 0.1754, 0.8417, 0.5905], ["Ga", 0.0041, 0.0015, 0.5899], ["Ga", 0.1592, 0.3293, 0.592], ["Ga", 0.3321, 0.6648, 0.5939], ["Ga", 0.339, 0.1702, 0.591], ["Ga", 0.505, 0.5064, 0.5937], ["Ga", 0.6792, 0.8466, 0.5931], ["Ga", 0.499, 0.9992, 0.5913], ["Ga", 0.6715, 0.3417, 0.5921], ["Ga", 0.8394, 0.6671, 0.5913], ["Ga", 0.8277, 0.1717, 0.592], ["N", 0.1703, 0.67, 0.5795], ["N", 0.3377, 0.0057, 0.5766], ["N", 0.1717, 0.169, 0.5785], ["N", 0.3314, 0.4973, 0.5799], ["N", 0.5036, 0.8317, 0.5796], ["N", 0.503, 0.3406, 0.579], ["N", 0.6734, 0.6748, 0.5798], ["N", 0.8389, 0.0088, 0.5788], ["N", 0.6614, 0.17, 0.5781], ["N", 0.8342, 0.5019, 0.5766], ["N", 0.0039, 0.8352, 0.5774], ["N", 0.9974, 0.3317, 0.5769], ["Ga", 0.1676, 0.6671, 0.5374], ["Ga", 0.3341, 0.001, 0.5363], ["Ga", 0.1678, 0.1675, 0.5371], ["Ga", 0.3331, 0.4994, 0.5381], ["Ga", 0.5004, 0.8326, 0.5378], ["Ga", 0.5008, 0.3348, 0.5375], ["Ga", 0.6675, 0.6678, 0.5379], ["Ga", 0.8335, 0.0011, 0.5372], ["Ga", 0.6658, 0.1674, 0.5372], ["Ga", 0.833, 0.4999, 0.5364], ["Ga", 0.0003, 0.833, 0.5367], ["Ga", 0.9996, 0.3325, 0.5366], ["N", 0.0, 0.5, 0.5237], ["N", 0.1667, 0.8333, 0.5237], ["N", 0.0, 0.0, 0.5237], ["N", 0.1667, 0.3333, 0.5237], ["N", 0.3333, 0.6667, 0.5237], ["N", 0.3333, 0.1667, 0.5237], ["N", 0.5, 0.5, 0.5237], ["N", 0.6667, 0.8333, 0.5237], ["N", 0.5, 0.0, 0.5237], ["N", 0.6667, 0.3333, 0.5237], ["N", 0.8333, 0.6667, 0.5237], ["N", 0.8333, 0.1667, 0.5237], ["Ga", 0.0, 0.5, 0.4824], ["Ga", 0.1667, 0.8333, 0.4824], ["Ga", 0.0, 0.0, 0.4824], ["Ga", 0.1667, 0.3333, 0.4824], ["Ga", 0.3333, 0.6667, 0.4824], ["Ga", 0.3333, 0.1667, 0.4824], ["Ga", 0.5, 0.5, 0.4824], ["Ga", 0.6667, 0.8333, 0.4824], ["Ga", 0.5, 0.0, 0.4824], ["Ga", 0.6667, 0.3333, 0.4824], ["Ga", 0.8333, 0.6667, 0.4824], ["Ga", 0.8333, 0.1667, 0.4824], ["N", 0.1667, 0.6667, 0.4689], ["N", 0.3333, 1.0, 0.4689], ["N", 0.1667, 0.1667, 0.4689], ["N", 0.3333, 0.5, 0.4689], ["N", 0.5, 0.8333, 0.4689], ["N", 0.5, 0.3333, 0.4689], ["N", 0.6667, 0.6667, 0.4689], ["N", 0.8333, 1.0, 0.4689], ["N", 0.6667, 0.1667, 0.4689], ["N", 0.8333, 0.5, 0.4689], ["N", 0.0, 0.8333, 0.4689], ["N", 1.0, 0.3333, 0.4689], ["Ga", 0.1667, 0.6667, 0.4276], ["Ga", 0.3333, 1.0, 0.4276], ["Ga", 0.1667, 0.1667, 0.4276], ["Ga", 0.3333, 0.5, 0.4276], ["Ga", 0.5, 0.8333, 0.4276], ["Ga", 0.5, 0.3333, 0.4276], ["Ga", 0.6667, 0.6667, 0.4276], ["Ga", 0.8333, 1.0, 0.4276], ["Ga", 0.6667, 0.1667, 0.4276], ["Ga", 0.8333, 0.5, 0.4276], ["Ga", 0.0, 0.8333, 0.4276], ["Ga", 1.0, 0.3333, 0.4276], ["N", 0.0, 0.5, 0.4141], ["N", 0.1667, 0.8333, 0.4141], ["N", 0.0, 0.0, 0.4141], ["N", 0.1667, 0.3333, 0.4141], ["N", 0.3333, 0.6667, 0.4141], ["N", 0.3333, 0.1667, 0.4141], ["N", 0.5, 0.5, 0.4141], ["N", 0.6667, 0.8333, 0.4141], ["N", 0.5, 0.0, 0.4141], ["N", 0.6667, 0.3333, 0.4141], ["N", 0.8333, 0.6667, 0.4141], ["N", 0.8333, 0.1667, 0.4141], ["Ga", 0.0, 0.5, 0.3728], ["Ga", 0.1667, 0.8333, 0.3728], ["Ga", 0.0, 0.0, 0.3728], ["Ga", 0.1667, 0.3333, 0.3728], ["Ga", 0.3333, 0.6667, 0.3728], ["Ga", 0.3333, 0.1667, 0.3728], ["Ga", 0.5, 0.5, 0.3728], ["Ga", 0.6667, 0.8333, 0.3728], ["Ga", 0.5, 0.0, 0.3728], ["Ga", 0.6667, 0.3333, 0.3728], ["Ga", 0.8333, 0.6667, 0.3728], ["Ga", 0.8333, 0.1667, 0.3728], ["N", 0.1667, 0.6667, 0.3593], ["N", 0.3333, 1.0, 0.3593], ["N", 0.1667, 0.1667, 0.3593], ["N", 0.3333, 0.5, 0.3593], ["N", 0.5, 0.8333, 0.3593], ["N", 0.5, 0.3333, 0.3593], ["N", 0.6667, 0.6667, 0.3593], ["N", 0.8333, 1.0, 0.3593], ["N", 0.6667, 0.1667, 0.3593], ["N", 0.8333, 0.5, 0.3593], ["N", 0.0, 0.8333, 0.3593], ["N", 1.0, 0.3333, 0.3593], ["H", 0.3333, 1.0, 0.3378], ["H", 0.1667, 0.1667, 0.3378], ["H", 0.3333, 0.5, 0.3378], ["H", 0.5, 0.8333, 0.3378], ["H", 0.6667, 0.6667, 0.3378], ["H", 0.6667, 0.1667, 0.3378], ["H", 0.8333, 0.5, 0.3378], ["H", 0.0, 0.8333, 0.3378], ["H", 1.0, 0.3333, 0.3378], ["Ga", 0.004, 0.4989, 0.0005], ["Ga", 0.168, 0.8309, 0.0016], ["Ga", 0.0008, 0.0002, 0.0014], ["Ga", 0.1739, 0.3415, 0.0001], ["Ga", 0.3362, 0.6709, 0.0011], ["Ga", 0.3291, 0.1687, 0.0003], ["Ga", 0.5031, 0.5058, 0.0049], ["Ga", 0.6665, 0.8398, 0.0005], ["Ga", 0.4947, 0.9952, 0.9976], ["Ga", 0.6639, 0.3364, 0.9977], ["Ga", 0.841, 0.6667, 0.9993], ["Ga", 0.8353, 0.1679, 0.0001], ["N", 0.1672, 0.6645, 0.0147], ["N", 0.3327, 0.0034, 0.0127], ["N", 0.1664, 0.1711, 0.0136], ["N", 0.3342, 0.5041, 0.0155], ["N", 0.5003, 0.8369, 0.0147], ["N", 0.4998, 0.332, 0.0137], ["N", 0.6762, 0.6743, 0.0128], ["N", 0.8351, 0.0026, 0.0143], ["N", 0.6639, 0.1674, 0.0102], ["N", 0.8326, 0.4954, 0.0129], ["N", 0.0019, 0.8332, 0.0138], ["N", 0.0026, 0.3332, 0.0137], ["Ga", 0.1668, 0.6659, 0.0554], ["Ga", 0.3339, 0.0006, 0.0544], ["Ga", 0.1668, 0.1677, 0.0549], ["Ga", 0.3323, 0.5004, 0.0558], ["Ga", 0.5, 0.834, 0.0551], ["Ga", 0.5003, 0.3321, 0.0551], ["Ga", 0.6695, 0.6692, 0.0548], ["Ga", 0.8335, 0.0004, 0.0551], ["Ga", 0.6658, 0.1666, 0.0535], ["Ga", 0.8329, 0.4989, 0.0544], ["Ga", 0.0001, 0.833, 0.055], ["Ga", 0.0006, 0.3333, 0.0548], ["N", 0.0, 0.5, 0.0683], ["N", 0.1667, 0.8333, 0.0683], ["N", 0.0, 0.0, 0.0683], ["N", 0.1667, 0.3333, 0.0683], ["N", 0.3333, 0.6667, 0.0683], ["N", 0.3333, 0.1667, 0.0683], ["N", 0.5, 0.5, 0.0683], ["N", 0.6667, 0.8333, 0.0683], ["N", 0.5, 0.0, 0.0683], ["N", 0.6667, 0.3333, 0.0683], ["N", 0.8333, 0.6667, 0.0683], ["N", 0.8333, 0.1667, 0.0683], ["Ga", 0.0, 0.5, 0.1096], ["Ga", 0.1667, 0.8333, 0.1096], ["Ga", 0.0, 0.0, 0.1096], ["Ga", 0.1667, 0.3333, 0.1096], ["Ga", 0.3333, 0.6667, 0.1096], ["Ga", 0.3333, 0.1667, 0.1096], ["Ga", 0.5, 0.5, 0.1096], ["Ga", 0.6667, 0.8333, 0.1096], ["Ga", 0.5, 0.0, 0.1096], ["Ga", 0.6667, 0.3333, 0.1096], ["Ga", 0.8333, 0.6667, 0.1096], ["Ga", 0.8333, 0.1667, 0.1096], ["N", 0.1667, 0.6667, 0.1231], ["N", 0.3333, 1.0, 0.1231], ["N", 0.1667, 0.1667, 0.1231], ["N", 0.3333, 0.5, 0.1231], ["N", 0.5, 0.8333, 0.1231], ["N", 0.5, 0.3333, 0.1231], ["N", 0.6667, 0.6667, 0.1231], ["N", 0.8333, 1.0, 0.1231], ["N", 0.6667, 0.1667, 0.1231], ["N", 0.8333, 0.5, 0.1231], ["N", 0.0, 0.8333, 0.1231], ["N", 1.0, 0.3333, 0.1231], ["Ga", 0.1667, 0.6667, 0.1644], ["Ga", 0.3333, 1.0, 0.1644], ["Ga", 0.1667, 0.1667, 0.1644], ["Ga", 0.3333, 0.5, 0.1644], ["Ga", 0.5, 0.8333, 0.1644], ["Ga", 0.5, 0.3333, 0.1644], ["Ga", 0.6667, 0.6667, 0.1644], ["Ga", 0.8333, 1.0, 0.1644], ["Ga", 0.6667, 0.1667, 0.1644], ["Ga", 0.8333, 0.5, 0.1644], ["Ga", 0.0, 0.8333, 0.1644], ["Ga", 1.0, 0.3333, 0.1644], ["N", 0.0, 0.5, 0.1779], ["N", 0.1667, 0.8333, 0.1779], ["N", 0.0, 0.0, 0.1779], ["N", 0.1667, 0.3333, 0.1779], ["N", 0.3333, 0.6667, 0.1779], ["N", 0.3333, 0.1667, 0.1779], ["N", 0.5, 0.5, 0.1779], ["N", 0.6667, 0.8333, 0.1779], ["N", 0.5, 0.0, 0.1779], ["N", 0.6667, 0.3333, 0.1779], ["N", 0.8333, 0.6667, 0.1779], ["N", 0.8333, 0.1667, 0.1779], ["Ga", 0.0, 0.5, 0.2192], ["Ga", 0.1667, 0.8333, 0.2192], ["Ga", 0.0, 0.0, 0.2192], ["Ga", 0.1667, 0.3333, 0.2192], ["Ga", 0.3333, 0.6667, 0.2192], ["Ga", 0.3333, 0.1667, 0.2192], ["Ga", 0.5, 0.5, 0.2192], ["Ga", 0.6667, 0.8333, 0.2192], ["Ga", 0.5, 0.0, 0.2192], ["Ga", 0.6667, 0.3333, 0.2192], ["Ga", 0.8333, 0.6667, 0.2192], ["Ga", 0.8333, 0.1667, 0.2192], ["N", 0.1667, 0.6667, 0.2327], ["N", 0.3333, 1.0, 0.2327], ["N", 0.1667, 0.1667, 0.2327], ["N", 0.3333, 0.5, 0.2327], ["N", 0.5, 0.8333, 0.2327], ["N", 0.5, 0.3333, 0.2327], ["N", 0.6667, 0.6667, 0.2327], ["N", 0.8333, 1.0, 0.2327], ["N", 0.6667, 0.1667, 0.2327], ["N", 0.8333, 0.5, 0.2327], ["N", 0.0, 0.8333, 0.2327], ["N", 1.0, 0.3333, 0.2327], ["H", 0.3333, 1.0, 0.2542], ["H", 0.1667, 0.1667, 0.2542], ["H", 0.3333, 0.5, 0.2542], ["H", 0.5, 0.8333, 0.2542], ["H", 0.6667, 0.6667, 0.2542], ["H", 0.6667, 0.1667, 0.2542], ["H", 0.8333, 0.5, 0.2542], ["H", 0.0, 0.8333, 0.2542], ["H", 1.0, 0.3333, 0.2542], ["Al", 0.7747, 0.7757, 0.9059], ["Al", 0.8568, 0.4985, 0.6486], ["O", 0.4223, 0.8829, 0.9123], ["O", 0.7507, 0.942, 0.8444], ["O", 0.7828, 0.1704, 0.6294], ["O", 0.6718, 0.8917, 0.9631], ["Al", 0.7593, 0.5181, 0.9366], ["Al", 0.0206, 0.3326, 0.9459], ["O", 0.6491, 0.0197, 0.6846], ["Al", 0.2986, 0.8944, 0.9372], ["Al", 0.4878, 0.2756, 0.817], ["O", 0.1434, 0.7548, 0.9138], ["Al", 0.6397, 0.6366, 0.8009], ["Al", 0.2649, 0.704, 0.7303], ["O", 0.9616, 0.453, 0.6264], ["O", 0.2443, 0.4857, 0.8325], ["O", 0.9998, 0.0028, 0.9628], ["O", 0.8245, 0.3345, 0.6697], ["O", 0.4979, 0.2042, 0.7851], ["Si", 0.9326, 0.4346, 0.8928], ["O", 0.2425, 0.6703, 0.6925], ["O", 0.6793, 0.3949, 0.6306], ["Si", 0.8951, 0.3002, 0.7922], ["Al", 0.7613, 0.9598, 0.6698], ["Al", 0.1706, 0.0009, 0.6925], ["O", 0.9141, 0.1254, 0.6656], ["O", 0.3335, 0.1729, 0.8411], ["O", 0.912, 0.7372, 0.7247], ["Al", 0.5092, 0.8228, 0.9407], ["O", 0.528, 0.158, 0.6622], ["Si", 0.6168, 0.2389, 0.872], ["Al", 0.052, 0.2127, 0.8904], ["O", 0.4938, 0.8138, 0.8655], ["Si", 0.8919, 0.0723, 0.831], ["Si", 0.0685, 0.5486, 0.6904], ["O", 0.2842, 0.5648, 0.7459], ["O", 0.1679, 0.7939, 0.9639], ["O", 0.7651, 0.9202, 0.9154], ["O", 0.3706, 0.1719, 0.6308], ["Al", 0.3642, 0.2683, 0.8752], ["O", 0.0074, 0.3508, 0.9082], ["Al", 0.5291, 0.6982, 0.6409], ["O", 0.4018, 0.4115, 0.9208], ["O", 0.9785, 0.1792, 0.8571], ["O", 0.5458, 0.3895, 0.6846], ["O", 0.501, 0.6913, 0.6767], ["Al", 0.154, 0.1124, 0.9376], ["Al", 0.0233, 0.831, 0.6421], ["O", 0.9512, 0.422, 0.8158], ["O", 0.2071, 0.208, 0.8933], ["Si", 0.6105, 0.2304, 0.7608], ["O", 0.634, 0.3666, 0.9563], ["Al", 0.2395, 0.2918, 0.7006], ["O", 0.0011, 0.8556, 0.7722], ["Si", 0.0591, 0.8345, 0.7428], ["O", 0.4535, 0.9525, 0.96], ["Al", 0.5677, 0.9736, 0.7183], ["O", 0.7759, 0.3294, 0.8837], ["O", 0.1913, 0.3803, 0.9597], ["Si", 0.0949, 0.8673, 0.9027], ["O", 0.6592, 0.7128, 0.8764], ["O", 0.4747, 0.6645, 0.9199], ["O", 0.3411, 0.4423, 0.6793], ["O", 0.8457, 0.1521, 0.8089], ["O", 0.167, 0.7739, 0.7434], ["Si", 0.8532, 0.7724, 0.6966], ["O", 0.8145, 0.7261, 0.8111], ["O", 0.1092, 0.8704, 0.82], ["O", 0.5878, 0.0803, 0.876], ["O", 0.8727, 0.1816, 0.9614], ["Al", 0.5437, 0.5568, 0.6835], ["O", 0.0165, 0.1472, 0.9253], ["O", 0.7627, 0.2884, 0.7749], ["O", 0.091, 0.2755, 0.6286], ["Al", 0.0585, 0.1302, 0.6501], ["O", 0.4342, 0.4521, 0.8673], ["Si", 0.6198, 0.7979, 0.8532], ["O", 0.6787, 0.59, 0.917], ["O", 0.1945, 0.8903, 0.6288], ["O", 0.4846, 0.4952, 0.9672], ["Al", 0.4076, 0.5055, 0.8336], ["O", 0.578, 0.0983, 0.7404], ["Al", 0.4722, 0.6419, 0.7438], ["Al", 0.0341, 0.6478, 0.9441], ["Al", 0.1075, 0.4088, 0.7414], ["Al", 0.5257, 0.3093, 0.6515], ["O", 0.616, 0.3523, 0.7393], ["Al", 0.223, 0.9783, 0.8455], ["Al", 0.9578, 0.3113, 0.6488], ["O", 0.3514, 0.2602, 0.7218], ["O", 0.6136, 0.287, 0.8405], ["Si", 0.9719, 0.8585, 0.8054], ["O", 0.5819, 0.677, 0.7711], ["O", 0.043, 0.523, 0.8691], ["O", 0.9385, 0.8037, 0.9136], ["O", 0.007, 0.9791, 0.6289], ["O", 0.4546, 0.9649, 0.6286], ["O", 0.7332, 0.6424, 0.6792], ["O", 0.3152, 0.1961, 0.9604], ["Al", 0.466, 0.3488, 0.9475], ["O", 0.5257, 0.5349, 0.7223], ["O", 0.9725, 0.0031, 0.8154], ["Al", 0.0897, 0.4791, 0.8376], ["O", 0.5489, 0.6831, 0.8279], ["O", 0.1115, 0.2938, 0.7188], ["O", 0.0033, 0.8643, 0.6773], ["O", 0.3285, 0.9194, 0.8608], ["O", 0.3518, 0.6502, 0.6328], ["O", 0.1785, 0.1489, 0.6759], ["Si", 0.511, 0.3749, 0.72], ["Al", 0.5196, 0.558, 0.8982], ["O", 0.2937, 0.9719, 0.6766], ["O", 0.9818, 0.6078, 0.6744], ["Si", 0.4537, 0.9251, 0.8781], ["O", 0.023, 0.4905, 0.9609], ["O", 0.8958, 0.6688, 0.6284], ["O", 0.6825, 0.8581, 0.6344], ["O", 0.1059, 0.9365, 0.8733], ["O", 0.0222, 0.3344, 0.7718], ["O", 0.7944, 0.8808, 0.698], ["O", 0.5282, 0.5402, 0.6324], ["O", 0.3688, 0.6754, 0.9629], ["O", 0.4634, 0.8017, 0.7299], ["O", 0.505, 0.2597, 0.8917], ["Si", 0.3678, 0.0231, 0.6463], ["Al", 0.3696, 0.5276, 0.9459], ["O", 0.2104, 0.9936, 0.9248], ["Al", 0.2989, 0.5727, 0.6694], ["O", 0.1406, 0.9831, 0.7273], ["Al", 0.6888, 0.1669, 0.661], ["O", 0.9033, 0.5213, 0.918], ["O", 0.8773, 0.6375, 0.9617], ["Al", 0.8533, 0.0176, 0.9451], ["O", 0.5037, 0.448, 0.8113], ["O", 0.1045, 0.4501, 0.6693], ["O", 0.0398, 0.5031, 0.7228]]}, "structure_after_r2scan": {"lattice_angstrom": [[9.567, 5.524, 0.0], [-9.567, 5.524, 0.0], [0.0, 0.0, 47.395]], "sites_fractional": [["Ga", 0.997, 0.4963, 0.59], ["Ga", 0.1734, 0.839, 0.5906], ["Ga", 0.002, 0.9984, 0.5901], ["Ga", 0.1572, 0.326, 0.5923], ["Ga", 0.3305, 0.6623, 0.5941], ["Ga", 0.3379, 0.1669, 0.5912], ["Ga", 0.5031, 0.5039, 0.594], ["Ga", 0.6777, 0.8435, 0.5934], ["Ga", 0.497, 0.9954, 0.5914], ["Ga", 0.6693, 0.339, 0.5922], ["Ga", 0.8373, 0.6642, 0.5912], ["Ga", 0.8259, 0.1688, 0.5923], ["N", 0.1684, 0.6672, 0.5796], ["N", 0.3362, 0.0028, 0.5767], ["N", 0.1704, 0.1661, 0.5788], ["N", 0.3294, 0.4947, 0.58], ["N", 0.5026, 0.8288, 0.5796], ["N", 0.5013, 0.3381, 0.5792], ["N", 0.672, 0.6725, 0.5797], ["N", 0.8371, 0.0061, 0.5789], ["N", 0.6597, 0.1673, 0.5784], ["N", 0.8322, 0.4991, 0.5767], ["N", 0.0024, 0.8326, 0.5774], ["N", 0.996, 0.3292, 0.577], ["Ga", 0.1675, 0.6668, 0.5376], ["Ga", 0.334, 0.0008, 0.5364], ["Ga", 0.1677, 0.1672, 0.5373], ["Ga", 0.3327, 0.499, 0.5383], ["Ga", 0.5004, 0.8323, 0.538], ["Ga", 0.5006, 0.3346, 0.5377], ["Ga", 0.6675, 0.6677, 0.538], ["Ga", 0.8332, 0.0009, 0.5374], ["Ga", 0.6656, 0.1672, 0.5374], ["Ga", 0.8328, 0.4997, 0.5365], ["Ga", 0.0002, 0.8328, 0.5368], ["Ga", 0.9994, 0.3323, 0.5368], ["N", 0.0, 0.5, 0.5237], ["N", 0.1667, 0.8333, 0.5237], ["N", 0.0, 0.0, 0.5237], ["N", 0.1667, 0.3333, 0.5237], ["N", 0.3333, 0.6667, 0.5237], ["N", 0.3333, 0.1667, 0.5237], ["N", 0.5, 0.5, 0.5237], ["N", 0.6667, 0.8333, 0.5237], ["N", 0.5, 0.0, 0.5237], ["N", 0.6667, 0.3333, 0.5237], ["N", 0.8333, 0.6667, 0.5237], ["N", 0.8333, 0.1667, 0.5237], ["Ga", 0.0, 0.5, 0.4824], ["Ga", 0.1667, 0.8333, 0.4824], ["Ga", 0.0, 0.0, 0.4824], ["Ga", 0.1667, 0.3333, 0.4824], ["Ga", 0.3333, 0.6667, 0.4824], ["Ga", 0.3333, 0.1667, 0.4824], ["Ga", 0.5, 0.5, 0.4824], ["Ga", 0.6667, 0.8333, 0.4824], ["Ga", 0.5, 0.0, 0.4824], ["Ga", 0.6667, 0.3333, 0.4824], ["Ga", 0.8333, 0.6667, 0.4824], ["Ga", 0.8333, 0.1667, 0.4824], ["N", 0.1667, 0.6667, 0.4689], ["N", 0.3333, 1.0, 0.4689], ["N", 0.1667, 0.1667, 0.4689], ["N", 0.3333, 0.5, 0.4689], ["N", 0.5, 0.8333, 0.4689], ["N", 0.5, 0.3333, 0.4689], ["N", 0.6667, 0.6667, 0.4689], ["N", 0.8333, 1.0, 0.4689], ["N", 0.6667, 0.1667, 0.4689], ["N", 0.8333, 0.5, 0.4689], ["N", 0.0, 0.8333, 0.4689], ["N", 1.0, 0.3333, 0.4689], ["Ga", 0.1667, 0.6667, 0.4276], ["Ga", 0.3333, 1.0, 0.4276], ["Ga", 0.1667, 0.1667, 0.4276], ["Ga", 0.3333, 0.5, 0.4276], ["Ga", 0.5, 0.8333, 0.4276], ["Ga", 0.5, 0.3333, 0.4276], ["Ga", 0.6667, 0.6667, 0.4276], ["Ga", 0.8333, 1.0, 0.4276], ["Ga", 0.6667, 0.1667, 0.4276], ["Ga", 0.8333, 0.5, 0.4276], ["Ga", 0.0, 0.8333, 0.4276], ["Ga", 1.0, 0.3333, 0.4276], ["N", 0.0, 0.5, 0.4141], ["N", 0.1667, 0.8333, 0.4141], ["N", 0.0, 0.0, 0.4141], ["N", 0.1667, 0.3333, 0.4141], ["N", 0.3333, 0.6667, 0.4141], ["N", 0.3333, 0.1667, 0.4141], ["N", 0.5, 0.5, 0.4141], ["N", 0.6667, 0.8333, 0.4141], ["N", 0.5, 0.0, 0.4141], ["N", 0.6667, 0.3333, 0.4141], ["N", 0.8333, 0.6667, 0.4141], ["N", 0.8333, 0.1667, 0.4141], ["Ga", 0.0, 0.5, 0.3728], ["Ga", 0.1667, 0.8333, 0.3728], ["Ga", 0.0, 0.0, 0.3728], ["Ga", 0.1667, 0.3333, 0.3728], ["Ga", 0.3333, 0.6667, 0.3728], ["Ga", 0.3333, 0.1667, 0.3728], ["Ga", 0.5, 0.5, 0.3728], ["Ga", 0.6667, 0.8333, 0.3728], ["Ga", 0.5, 0.0, 0.3728], ["Ga", 0.6667, 0.3333, 0.3728], ["Ga", 0.8333, 0.6667, 0.3728], ["Ga", 0.8333, 0.1667, 0.3728], ["N", 0.1667, 0.6667, 0.3593], ["N", 0.3333, 1.0, 0.3593], ["N", 0.1667, 0.1667, 0.3593], ["N", 0.3333, 0.5, 0.3593], ["N", 0.5, 0.8333, 0.3593], ["N", 0.5, 0.3333, 0.3593], ["N", 0.6667, 0.6667, 0.3593], ["N", 0.8333, 1.0, 0.3593], ["N", 0.6667, 0.1667, 0.3593], ["N", 0.8333, 0.5, 0.3593], ["N", 0.0, 0.8333, 0.3593], ["N", 1.0, 0.3333, 0.3593], ["H", 0.3333, 1.0, 0.3378], ["H", 0.1667, 0.1667, 0.3378], ["H", 0.3333, 0.5, 0.3378], ["H", 0.5, 0.8333, 0.3378], ["H", 0.6667, 0.6667, 0.3378], ["H", 0.6667, 0.1667, 0.3378], ["H", 0.8333, 0.5, 0.3378], ["H", 0.0, 0.8333, 0.3378], ["H", 1.0, 0.3333, 0.3378], ["Ga", 0.0022, 0.4959, 1.0], ["Ga", 0.166, 0.8281, 0.0013], ["Ga", 0.9996, 0.9985, 0.0005], ["Ga", 0.1718, 0.3397, 0.9999], ["Ga", 0.3345, 0.6686, 0.0014], ["Ga", 0.3269, 0.1666, 0.9997], ["Ga", 0.5011, 0.5036, 0.0048], ["Ga", 0.665, 0.838, 0.9998], ["Ga", 0.4924, 0.993, 0.9976], ["Ga", 0.6624, 0.3352, 0.9977], ["Ga", 0.8396, 0.6644, 0.9991], ["Ga", 0.8331, 0.1662, 0.0001], ["N", 0.1653, 0.662, 0.0147], ["N", 0.3305, 0.0015, 0.0126], ["N", 0.1647, 0.1692, 0.0134], ["N", 0.3325, 0.5019, 0.0156], ["N", 0.4997, 0.8354, 0.0147], ["N", 0.498, 0.3299, 0.0137], ["N", 0.6748, 0.6725, 0.0126], ["N", 0.8337, 0.0007, 0.0139], ["N", 0.6618, 0.1658, 0.0104], ["N", 0.8317, 0.4935, 0.013], ["N", 0.0006, 0.8318, 0.0136], ["N", 0.0011, 0.3312, 0.0137], ["Ga", 0.1665, 0.6656, 0.0552], ["Ga", 0.3335, 0.0005, 0.0542], ["Ga", 0.1665, 0.1675, 0.0546], ["Ga", 0.332, 0.5001, 0.0558], ["Ga", 0.5001, 0.8339, 0.055], ["Ga", 0.5, 0.3317, 0.0549], ["Ga", 0.6695, 0.6693, 0.0545], ["Ga", 0.8334, 0.0002, 0.0547], ["Ga", 0.6654, 0.1665, 0.0534], ["Ga", 0.8329, 0.4986, 0.0543], ["Ga", 0.9999, 0.833, 0.0547], ["Ga", 0.0006, 0.3333, 0.0547], ["N", 0.0, 0.5, 0.0683], ["N", 0.1667, 0.8333, 0.0683], ["N", 0.0, 0.0, 0.0683], ["N", 0.1667, 0.3333, 0.0683], ["N", 0.3333, 0.6667, 0.0683], ["N", 0.3333, 0.1667, 0.0683], ["N", 0.5, 0.5, 0.0683], ["N", 0.6667, 0.8333, 0.0683], ["N", 0.5, 0.0, 0.0683], ["N", 0.6667, 0.3333, 0.0683], ["N", 0.8333, 0.6667, 0.0683], ["N", 0.8333, 0.1667, 0.0683], ["Ga", 0.0, 0.5, 0.1096], ["Ga", 0.1667, 0.8333, 0.1096], ["Ga", 0.0, 0.0, 0.1096], ["Ga", 0.1667, 0.3333, 0.1096], ["Ga", 0.3333, 0.6667, 0.1096], ["Ga", 0.3333, 0.1667, 0.1096], ["Ga", 0.5, 0.5, 0.1096], ["Ga", 0.6667, 0.8333, 0.1096], ["Ga", 0.5, 0.0, 0.1096], ["Ga", 0.6667, 0.3333, 0.1096], ["Ga", 0.8333, 0.6667, 0.1096], ["Ga", 0.8333, 0.1667, 0.1096], ["N", 0.1667, 0.6667, 0.1231], ["N", 0.3333, 1.0, 0.1231], ["N", 0.1667, 0.1667, 0.1231], ["N", 0.3333, 0.5, 0.1231], ["N", 0.5, 0.8333, 0.1231], ["N", 0.5, 0.3333, 0.1231], ["N", 0.6667, 0.6667, 0.1231], ["N", 0.8333, 1.0, 0.1231], ["N", 0.6667, 0.1667, 0.1231], ["N", 0.8333, 0.5, 0.1231], ["N", 0.0, 0.8333, 0.1231], ["N", 1.0, 0.3333, 0.1231], ["Ga", 0.1667, 0.6667, 0.1644], ["Ga", 0.3333, 1.0, 0.1644], ["Ga", 0.1667, 0.1667, 0.1644], ["Ga", 0.3333, 0.5, 0.1644], ["Ga", 0.5, 0.8333, 0.1644], ["Ga", 0.5, 0.3333, 0.1644], ["Ga", 0.6667, 0.6667, 0.1644], ["Ga", 0.8333, 1.0, 0.1644], ["Ga", 0.6667, 0.1667, 0.1644], ["Ga", 0.8333, 0.5, 0.1644], ["Ga", 0.0, 0.8333, 0.1644], ["Ga", 1.0, 0.3333, 0.1644], ["N", 0.0, 0.5, 0.1779], ["N", 0.1667, 0.8333, 0.1779], ["N", 0.0, 0.0, 0.1779], ["N", 0.1667, 0.3333, 0.1779], ["N", 0.3333, 0.6667, 0.1779], ["N", 0.3333, 0.1667, 0.1779], ["N", 0.5, 0.5, 0.1779], ["N", 0.6667, 0.8333, 0.1779], ["N", 0.5, 0.0, 0.1779], ["N", 0.6667, 0.3333, 0.1779], ["N", 0.8333, 0.6667, 0.1779], ["N", 0.8333, 0.1667, 0.1779], ["Ga", 0.0, 0.5, 0.2192], ["Ga", 0.1667, 0.8333, 0.2192], ["Ga", 0.0, 0.0, 0.2192], ["Ga", 0.1667, 0.3333, 0.2192], ["Ga", 0.3333, 0.6667, 0.2192], ["Ga", 0.3333, 0.1667, 0.2192], ["Ga", 0.5, 0.5, 0.2192], ["Ga", 0.6667, 0.8333, 0.2192], ["Ga", 0.5, 0.0, 0.2192], ["Ga", 0.6667, 0.3333, 0.2192], ["Ga", 0.8333, 0.6667, 0.2192], ["Ga", 0.8333, 0.1667, 0.2192], ["N", 0.1667, 0.6667, 0.2327], ["N", 0.3333, 1.0, 0.2327], ["N", 0.1667, 0.1667, 0.2327], ["N", 0.3333, 0.5, 0.2327], ["N", 0.5, 0.8333, 0.2327], ["N", 0.5, 0.3333, 0.2327], ["N", 0.6667, 0.6667, 0.2327], ["N", 0.8333, 1.0, 0.2327], ["N", 0.6667, 0.1667, 0.2327], ["N", 0.8333, 0.5, 0.2327], ["N", 0.0, 0.8333, 0.2327], ["N", 1.0, 0.3333, 0.2327], ["H", 0.3333, 1.0, 0.2542], ["H", 0.1667, 0.1667, 0.2542], ["H", 0.3333, 0.5, 0.2542], ["H", 0.5, 0.8333, 0.2542], ["H", 0.6667, 0.6667, 0.2542], ["H", 0.6667, 0.1667, 0.2542], ["H", 0.8333, 0.5, 0.2542], ["H", 0.0, 0.8333, 0.2542], ["H", 1.0, 0.3333, 0.2542], ["Al", 0.7709, 0.7678, 0.9058], ["Al", 0.851, 0.4911, 0.6488], ["O", 0.4167, 0.8753, 0.9126], ["O", 0.7422, 0.9308, 0.8443], ["O", 0.7793, 0.1644, 0.6297], ["O", 0.6678, 0.8848, 0.9621], ["Al", 0.7562, 0.5142, 0.9366], ["Al", 0.016, 0.323, 0.9449], ["O", 0.6439, 0.0072, 0.6857], ["Al", 0.2925, 0.8868, 0.9372], ["Al", 0.4748, 0.2624, 0.8172], ["O", 0.1402, 0.7461, 0.9138], ["Al", 0.6288, 0.6222, 0.8015], ["Al", 0.2509, 0.6837, 0.7308], ["O", 0.9547, 0.4452, 0.6263], ["O", 0.2347, 0.4781, 0.8326], ["O", 0.9974, 0.9997, 0.9619], ["O", 0.82, 0.3262, 0.6701], ["O", 0.4845, 0.1903, 0.7853], ["Si", 0.9251, 0.4295, 0.892], ["O", 0.2385, 0.6626, 0.6923], ["O", 0.6744, 0.3872, 0.631], ["Si", 0.8849, 0.2856, 0.7918], ["Al", 0.7571, 0.9489, 0.6709], ["Al", 0.1646, 0.9906, 0.6929], ["O", 0.9073, 0.1153, 0.6661], ["O", 0.3208, 0.1618, 0.842], ["O", 0.9071, 0.7234, 0.7246], ["Al", 0.5002, 0.8151, 0.9411], ["O", 0.525, 0.1439, 0.6626], ["Si", 0.6084, 0.2291, 0.8722], ["Al", 0.0442, 0.2058, 0.8907], ["O", 0.486, 0.8053, 0.8656], ["Si", 0.8853, 0.0594, 0.8312], ["Si", 0.065, 0.541, 0.69], ["O", 0.2756, 0.5458, 0.7455], ["O", 0.1624, 0.7861, 0.964], ["O", 0.7759, 0.9204, 0.9142], ["O", 0.3703, 0.1635, 0.6309], ["Al", 0.3543, 0.2569, 0.876], ["O", 0.0039, 0.349, 0.907], ["Al", 0.525, 0.6953, 0.6412], ["O", 0.395, 0.4057, 0.9211], ["O", 0.9741, 0.1633, 0.8575], ["O", 0.5377, 0.376, 0.6846], ["O", 0.4966, 0.6819, 0.677], ["Al", 0.155, 0.1138, 0.9353], ["Al", 0.0182, 0.824, 0.6421], ["O", 0.945, 0.4125, 0.8143], ["O", 0.1983, 0.1936, 0.8959], ["Si", 0.597, 0.2142, 0.7611], ["O", 0.631, 0.3632, 0.9566], ["Al", 0.2326, 0.2821, 0.7001], ["O", 0.993, 0.8408, 0.7725], ["Si", 0.0529, 0.8212, 0.7433], ["O", 0.4466, 0.9447, 0.9604], ["Al", 0.5553, 0.9571, 0.7189], ["O", 0.7682, 0.3213, 0.8835], ["O", 0.1876, 0.3773, 0.96], ["Si", 0.0884, 0.8566, 0.903], ["O", 0.6508, 0.704, 0.8768], ["O", 0.4689, 0.659, 0.9202], ["O", 0.3352, 0.4324, 0.6788], ["O", 0.8402, 0.1417, 0.8095], ["O", 0.1612, 0.7615, 0.7444], ["Si", 0.848, 0.7589, 0.6966], ["O", 0.8042, 0.711, 0.8112], ["O", 0.098, 0.8547, 0.8208], ["O", 0.5816, 0.0717, 0.8768], ["O", 0.8653, 0.1764, 0.9615], ["Al", 0.5386, 0.5455, 0.6829], ["O", 0.0138, 0.1548, 0.9266], ["O", 0.7485, 0.27, 0.7754], ["O", 0.0837, 0.2664, 0.6286], ["Al", 0.0517, 0.1217, 0.6502], ["O", 0.4201, 0.4405, 0.8681], ["Si", 0.6112, 0.7878, 0.8533], ["O", 0.671, 0.5821, 0.9173], ["O", 0.1899, 0.8844, 0.629], ["O", 0.4802, 0.4906, 0.9673], ["Al", 0.3965, 0.4939, 0.8341], ["O", 0.5631, 0.0813, 0.7407], ["Al", 0.4635, 0.6276, 0.7437], ["Al", 0.0292, 0.6401, 0.9439], ["Al", 0.0982, 0.3919, 0.7407], ["Al", 0.5233, 0.2946, 0.6521], ["O", 0.6055, 0.3369, 0.7393], ["Al", 0.2122, 0.9663, 0.8458], ["Al", 0.9525, 0.3042, 0.6487], ["O", 0.3422, 0.2497, 0.7218], ["O", 0.601, 0.2733, 0.8406], ["Si", 0.9618, 0.8432, 0.8056], ["O", 0.5689, 0.6582, 0.7716], ["O", 0.0312, 0.5188, 0.8677], ["O", 0.9313, 0.7871, 0.9138], ["O", 0.0016, 0.9716, 0.629], ["O", 0.4471, 0.9527, 0.6283], ["O", 0.7284, 0.6286, 0.6792], ["O", 0.3131, 0.1919, 0.9599], ["Al", 0.4634, 0.3458, 0.9473], ["O", 0.5192, 0.5232, 0.7218], ["O", 0.963, 0.9886, 0.8151], ["Al", 0.0813, 0.4751, 0.8366], ["O", 0.5392, 0.6707, 0.8284], ["O", 0.0995, 0.279, 0.7172], ["O", 0.9976, 0.8538, 0.6774], ["O", 0.321, 0.9123, 0.8615], ["O", 0.3473, 0.645, 0.633], ["O", 0.1722, 0.1377, 0.6758], ["Si", 0.5024, 0.3626, 0.72], ["Al", 0.5119, 0.551, 0.8983], ["O", 0.2885, 0.9627, 0.6769], ["O", 0.9767, 0.5991, 0.6744], ["Si", 0.4467, 0.9166, 0.8783], ["O", 0.0183, 0.4832, 0.9606], ["O", 0.8924, 0.6623, 0.6283], ["O", 0.6794, 0.8541, 0.635], ["O", 0.0962, 0.9266, 0.8738], ["O", 0.0073, 0.3151, 0.7704], ["O", 0.7887, 0.8667, 0.6986], ["O", 0.5276, 0.5407, 0.6322], ["O", 0.3649, 0.6698, 0.9634], ["O", 0.4538, 0.7853, 0.7305], ["O", 0.4966, 0.2502, 0.8919], ["Si", 0.3624, 0.0118, 0.6465], ["Al", 0.3643, 0.5221, 0.946], ["O", 0.2034, 0.9841, 0.925], ["Al", 0.2954, 0.565, 0.6694], ["O", 0.1335, 0.9699, 0.7276], ["Al", 0.6874, 0.156, 0.6621], ["O", 0.8974, 0.5148, 0.9177], ["O", 0.8735, 0.6314, 0.9619], ["Al", 0.8505, 0.014, 0.9449], ["O", 0.4926, 0.4351, 0.8123], ["O", 0.1003, 0.4428, 0.6688], ["O", 0.0415, 0.4986, 0.7227]]}, "definitions": "The barrier for holes is the channel's valence edge less the insulator's, and that for electrons is the insulator's conduction edge less the channel's. By our own rule, the glass's valence edge passes over one filled level for every 20 anions, which in oxides usually puts it 0.2 to 0.7 eV under the highest, and with nitrogen can put it further. Its conduction edge passes over up to as many empty levels that are spread over fewer than ten atoms.", "run_times": ["r²SCAN and HSE06 on the channel's crystal (4 atoms): 11 s on 16 vCPUs (Intel Xeon).", "melt, quench and vibrations of the glass with PET-MAD, 6 runs (122 atoms): 1,939 to 2,261 s each on 4 vCPUs (AMD EPYC, Intel Xeon).", "r²SCAN relaxation of the glass in the DFT code, 6 runs (122 atoms): 97 to 336 s each on 16 vCPUs (AMD EPYC, Intel Xeon).", "levels of the glass in the DFT code, once with HSE06 and twice with dielectric-dependent PBE0, 6 runs (122 atoms): 254 to 381 s each on 16 vCPUs (Intel Xeon).", "melt and quench of the insulator on the channel with PET-MAD, 10 runs (304 atoms): 1,506 to 1,748 s each on 16 vCPUs (AMD EPYC).", "r²SCAN relaxation of the stack in the DFT code, 10 runs (394 atoms): 277 to 868 s each on 16 vCPUs (AMD EPYC, Intel Xeon)."]}